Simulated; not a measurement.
{"formula": "NiPt2O2(AsO4)", "space_group": "C2/c", "property": "band gap", "method": {"name": "HSE06, without phonons or spin–orbit coupling", "program": "dft", "known_error": "In our tests on 44 magnetic insulators of 3d metals, HSE06 missed the measured gap, mostly an edge of absorption, by 0.7 eV on average, and was usually too wide."}, "notes": ["Those differ slightly, which adds to the error of any difference between the runs, and can by itself fail a check.", "HSE06 can hold up moments and open a false gap in a compound that is really a metal, as many with one d electron or a mixed valence are.", "HSE06 with spin–orbit coupling isn't set up here for magnets.", "Spin–orbit coupling, which is left out, may change this gap.", "Coordinates of k are in the reciprocal axes of the conventional cell.", "The remaining notes are on the crystal's structure and ground state.", "r²SCAN+U can choose the wrong magnetic order, or give one to a crystal that really has none."], "caution": "The crystal's structure or ground state is in some doubt; see the notes after the results.", "structure": {"cell": {"a": 12.531, "b": 7.047, "c": 5.393, "beta": 106.29}, "sites": [["Ni", "4e", 0, 0.1059, 0.25], ["Pt", "8f", 0.2468, 0.3236, 0.2186], ["As", "4e", 0, 0.688, 0.25], ["O", "8f", 0.0845, 0.129, 0.6514], ["O", "8f", 0.0865, 0.2867, 0.1082], ["O", "8f", 0.2227, 0.4185, 0.5769]], "relaxed_in": "r²SCAN+U (U = 2.4 eV on Ni)", "starting_structure": "a calculated one from the Alexandria database"}, "values": {"band_gap_eV": 0.38, "gap_type": "direct", "valence_top_at": "zone-boundary point k = (1, 0, 0)", "conduction_bottom_at": "zone-boundary point k = (1, 0, 0)", "least_direct_gap_eV": 0.38, "band_gap_with_spin_orbit_eV": null, "sizes_of_the_largest_moments_within_atomic_spheres_μB": {"Ni": 1.65, "O": 0.15}}, "ground_state": {"method": "r²SCAN+U", "program": "dft", "energy_above_hull_meV_per_atom": 143, "band_gap_eV": 0.0, "band_gap_with_spin_orbit_eV": 0.0, "magnetic_order": "antiferromagnetic"}, "notes_on_the_results": {"notes": ["The remaining notes are on the crystal's structure and ground state.", "The crystal comes out as a metal with its U, which suits insulators: a U favours moments, and an order of charges or orbitals that would open a gap can be missed."]}, "run_times": {"this_property": ["HSE06 single point with band energies, 2 runs (20 atoms, 75 k-points, spin-polarised): 3.5 min (bands at 10 k-points) and 3.6 min (bands at 5 k-points) on 16 vCPUs (AMD EPYC).", "PBEsol+U single point, 2 runs (20 atoms, 12 k-points, spin-polarised): 14 to 16 s each on 4 vCPUs (AMD EPYC).", "PBEsol+U search for the lowest filling of the orbitals (20 atoms, 12 k-points, spin-polarised, light settings): 31 s on 4 vCPUs (AMD EPYC).", "HSE06 single point with band energies (20 atoms, 75 k-points, bands at 10 k-points, spin-polarised): 15 min on 16 vCPUs (AMD EPYC).", "Together these used 6.0 vCPU-hours."]}}